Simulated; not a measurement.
{"kind": "a ferroelectric domain wall's energy and its barrier to moving", "material": "GaP", "phase": "wurtzite (P6₃mc), whose non-polar parent has flat hexagonal layers. That phase is assumed, and needn't be the stable one, nor switch in practice", "condition": "a bulk crystal strained across its polar axis, by +3% in both directions, with c relaxed, as in a film", "wall": "180° wall on (11-20), the armchair inversion boundary", "method": "Plane-wave PAW DFT at 0 K, with no applied field and no zero-point energy, in our DFT code, whose builds are named with the runs below. The main method is r²SCAN+rVV10, on whose forces the structures were relaxed. The periodic cell has 60 sites and two walls, and is 30 Å long. Its first two vectors are the single domain's, and its third was free, under that domain's own stress, so that the energies are enthalpies. The two domains were joined at a plane and relaxed, from 3 starts. The learned potential PET-MAD then relaxed 15 shaken or shifted copies of one wall, and found no other low form that passed our tests. The step is a climbing elastic band of 7 images, on which one wall moves by 1.97 Å to its next like place, everywhere at once. PET-MAD relaxed 4 starting paths, and DFT 2 of them, with steps that the potential proposed. All that was done again in r²SCAN and PBEsol, each from its own relaxed crystal. The values in LDA and HSE06 are single points on the main method's structures, stretched to each one's own lattice, which tend to agree better than separate relaxations would. Our DFT code's energies are on a 3×3×1 k-mesh through Γ, where the relaxations had it shifted, at a cutoff of 360 eV (300 in HSE06). Its search for lower electronic states was on for each of those points, which were closed shells, without spin. A real wall moves far more easily, by small nuclei and with the help of heat.", "numerical_checks": "In a few early wurtzites and PbTiO₃, VASP's wall energies and barriers on the same structures lay within 3% of these. In 19 walls a search three times as wide changed no energy by over 0.1%, and lowered no barrier by over 3.4 mJ/m² (7%). In short cells of 17 wurtzites and PbTiO₃ the RPA's wall energies lay 3 to 14% over r²SCAN's, and its barriers within 9%. In AgI, CuI and CuBr its energies were 25 to 290% higher, and its barriers up to 41%. In nine fluorites its energies lay within 3%, but for the Pbca wall's, which were about 10 mJ/m² (35 to 71%) lower, and its barriers were up to 54% higher. In longer cells GaN's values moved by under 1%, and the energy and barrier of PbTiO₃'s 90° wall by 1.5 and 11%.", "series": ["The 180° wall on (11-20), the armchair inversion boundary, in bulk GaP that is strained across its polar axis, changing the biaxial strain"], "lab_check": "No measured barrier or binding energy was found, nor any directly measured wall energy, so those are unchecked. The main method met five of six marks on walls' structure and gap, which were set beforehand. At GaN's (10-10) wall one domain's Ga layers lie 7.5 pm along c from the other's N layers, against a measured 8 ± 1 (7% less), and the wall expands by 4.7 pm, against 0 ± 4, which is the miss (1.7% of the planes' spacing; Labat et al., doi:10.1021/acsnano.5b03857). That plane is lower than (11-20), as is seen. The gap there is unchanged within 0.4%, where luminescence suggests a fall of 0.55% (arXiv:1607.04036). That met its mark only barely, so small changes of a gap shouldn't be trusted. In GaN with 31% Sc, the steps between facing columns are 2% larger for the metals, and 15% smaller for N, than those imaged in a film that its authors modelled at that share (arXiv:2312.08645).", "doubts": ["Some of these results are doubtful; see the notes after them."], "wall_energy_mJ_per_m2": {"r²SCAN+rVV10": 248.8, "r²SCAN": 231.6, "PBEsol": 218.1, "LDA": 237.6, "HSE06": 221.4}, "barrier_to_one_step_mJ_per_m2": {"r²SCAN+rVV10": 262.5, "r²SCAN": 263.4, "PBEsol": 245.3, "LDA": 256.2, "HSE06": 261.2}, "agreement": "The methods agree on the sign of the wall's energy, and span 12% of the largest value. The methods agree on the sign of the barrier, and span 7% of the largest value.", "frame": "The wall lies in the xy plane, with the domain A above it and B below, and a step moves it upwards, so that B grows. From the non-polar parent, A's cations are shifted against its anions towards +x, and B's towards −x, and at a 90° wall both towards +z as well. A row is a line of atoms along x.", "in_r²SCAN+rVV10": {"single_domain": {"lattice_Å": {"a": 3.946, "c": 6.26}, "tensile_stress_GPa": {"a": 5.8, "c": 0.0}, "change_of_polarisation_as_the_wall_passes_by_Berry_phases_µC_per_cm2": 179.7}, "expansion_across_the_wall_pm": 10, "offset_of_A's_cation_lattice_from_B's_along_x_and_y_pm": [93, 0], "rows_across_the_wall": {"columns": "element, height above the wall (Å), shift along x (Å) from the middle of its three anions in the basal plane and the two along c", "rows": ["Ga -6.9 -0.759", "Ga -6.9 -0.759", "Ga -4.9 -0.761", "Ga -4.9 -0.761", "Ga -3.0 -0.765", "Ga -3.0 -0.765", "Ga -1.0 -0.644", "Ga -1.0 -0.644", "Ga 1.0 0.644", "Ga 1.0 0.644", "Ga 3.0 0.765", "Ga 3.0 0.765", "Ga 4.9 0.761", "Ga 4.9 0.761", "Ga 6.9 0.759", "Ga 6.9 0.759"]}, "bonds_and_charges": {"about": "An ion's neighbours are the counter-ions within 1.27 times the mean of its three shortest bonds.", "in_a_domain": {"Ga": {"ions_by_number_of_neighbours": {"4": 2}, "shortest_mean_longest_bond_Å": [2.371, 2.394, 2.402], "least_and_most_Bader_charge": [0.92, 0.92]}, "P": {"least_and_most_Bader_charge": [-0.92, -0.92]}}, "within_2.9_Å_of_the_wall": {"Ga": {"ions_by_number_of_neighbours": {"4": 4}, "shortest_mean_longest_bond_Å": [2.375, 2.394, 2.432], "least_and_most_Bader_charge": [0.93, 0.93]}, "P": {"least_and_most_Bader_charge": [-0.93, -0.93]}}, "the_same_at_the_top_of_the_step": {"Ga": {"ions_by_number_of_neighbours": {"3": 1, "4": 5}, "shortest_mean_longest_bond_Å": [2.346, 2.385, 2.43], "least_and_most_Bader_charge": [0.92, 0.95]}, "P": {"least_and_most_Bader_charge": [-1.03, -0.91]}}}, "step": {"wall's_area_in_the_cell_Å2": 42.8, "images'_energies_meV": [0, 308, 702, 562, 409, 562, 702, 306, 0], "share_of_the_step's_dipole_by_formal_charges": [0.0, 0.11, 0.29, 0.4, 0.5, 0.6, 0.71, 0.89, 1.0], "furthest_move": "Ga, by 0.95 Å", "order": "The cell's 2 moving rows go one after another.", "field_that_would_tilt_every_image_below_the_start_to_first_order_MV_per_cm": 29.0}}, "in_r²SCAN": {"lattice_Å": {"a": 3.958, "c": 6.278}, "tensile_stress_GPa": {"a": 5.7, "c": 0.0}, "change_of_polarisation_as_the_wall_passes_by_Berry_phases_µC_per_cm2": 178.7}, "in_PBEsol": {"lattice_Å": {"a": 3.948, "c": 6.252}, "tensile_stress_GPa": {"a": 5.4, "c": 0.0}, "change_of_polarisation_as_the_wall_passes_by_Berry_phases_µC_per_cm2": 179.5}, "band_edges": {"about": "On the k-mesh, with the potentials lined up in the middles of the domains.", "r²SCAN+rVV10": {"gap_of_a_single_domain_eV": 1.168, "gap_of_the_cell_with_walls_eV": 1.107, "shifts_of_its_valence_and_conduction_edges_eV": [0.05, -0.02]}, "HSE06": {"gap_of_a_single_domain_eV": 1.559, "gap_of_the_cell_with_walls_eV": 1.503, "shifts_of_its_valence_and_conduction_edges_eV": [0.05, -0.01]}}, "structure_in_r²SCAN+rVV10": {"about": "The atoms within 5.5 Å of the plane where the domains were joined, in Å.", "cell": [[6.26, 0.0, 0.0], [0.0, 6.835, 0.0], [0.0, 3.414, 29.796]], "atoms": ["Ga -0.555 2.170 -4.980", "Ga 2.575 4.441 -4.979", "P 0.205 4.448 -4.975", "P 3.335 2.163 -4.975", "Ga -0.558 5.594 -3.004", "Ga 2.572 1.017 -3.004", "P 0.211 1.029 -3.012", "P 3.341 5.582 -3.012", "Ga -0.558 2.203 -1.074", "Ga 2.572 4.407 -1.074", "P 0.197 4.456 -1.042", "P 3.327 2.155 -1.042", "Ga 0.383 5.620 1.085", "Ga 3.513 0.989 1.085", "P -0.373 1.038 1.052", "P 2.757 5.571 1.053", "Ga 0.383 2.176 3.015", "Ga 3.512 4.433 3.015", "P -0.386 4.445 3.022", "P 2.744 2.164 3.023", "Ga 0.379 5.586 4.991", "Ga 3.509 1.022 4.991", "P -0.381 1.028 4.985", "P 2.749 5.579 4.985"]}, "notes_on_the_results": {"doubts": ["In PBEsol: On the shifted k-mesh the wall's energy differs by +7 mJ/m² (3%)."]}, "run_times": ["r²SCAN+rVV10 relaxation of the unit cell in our DFT code, with starts or steps proposed by the learned potential PET-MAD, and its Berry phases, 2 runs (4 atoms): 29 to 48 s each on 8 vCPUs (AMD EPYC).", "r²SCAN+rVV10 relaxations and elastic bands of a clean wall in our DFT code, with starts or steps proposed by the learned potential PET-MAD (60 atoms): 1,129 s on 16 vCPUs (Intel Xeon).", "r²SCAN+rVV10 single points in our DFT code, with a search for lower electronic states (60 atoms): 32 s on 16 vCPUs (AMD EPYC).", "LDA relaxation of the unit cell in our DFT code, with starts or steps proposed by the learned potential PET-MAD, and its Berry phases, 2 runs (4 atoms): 21 to 89 s each on 8 vCPUs (AMD EPYC, Intel Xeon).", "LDA single points in our DFT code, with a search for lower electronic states (60 atoms): 15 s on 16 vCPUs (AMD EPYC 9R45).", "HSE06 relaxation of the unit cell in our DFT code, with starts or steps proposed by the learned potential PET-MAD, 2 runs (4 atoms): 44 to 53 s each on 8 vCPUs (AMD EPYC, Intel Xeon).", "HSE06 single points in our DFT code, with a search for lower electronic states (60 atoms): 21 s on one H100.", "r²SCAN relaxation of the unit cell in our DFT code, with starts or steps proposed by the learned potential PET-MAD, and its Berry phases, 2 runs (4 atoms): 24 to 46 s each on 8 vCPUs (AMD EPYC).", "r²SCAN relaxations and elastic bands of a clean wall in our DFT code, with starts or steps proposed by the learned potential PET-MAD (60 atoms): 2,164 s on 16 vCPUs (Intel Xeon).", "r²SCAN single points in our DFT code, with a search for lower electronic states (60 atoms): 19 s on 16 vCPUs (AMD EPYC 9R45).", "PBEsol relaxation of the unit cell in our DFT code, with starts or steps proposed by the learned potential PET-MAD, and its Berry phases, 2 runs (4 atoms): 27 to 52 s each on 8 vCPUs (AMD EPYC, Intel Xeon).", "PBEsol relaxations and elastic bands of a clean wall in our DFT code, with starts or steps proposed by the learned potential PET-MAD (60 atoms): 3,603 s on 16 vCPUs (Intel Xeon).", "PBEsol single points in our DFT code, with a search for lower electronic states (60 atoms): 26 s on 16 vCPUs (AMD EPYC)."]}